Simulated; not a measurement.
{"series": "On α-PdCl₂(110), one Pd atom takes one acac after another", "what_changes": "their number", "about": "These values are gathered from the members' own records, and the series may have further members that aren't given here. A pair of members is compared in the methods that have both. The methods disagree on it if two put it in opposite orders, each by more than any stated margin, and it's otherwise too close to tell if one is within that margin. Signs are counted likewise. A percentage is null where the mean size is within the margin. Agreement between methods doesn't show that they're right.", "quantities": [{"quantity": "the energy to take up the last ligand from its acid, in eV", "methods_and_checks": ["A model of a step in thermal atomic layer etching. Materials and reagents are varied systematically, so this pair needn't be a known or workable etch. Each value is the energy of its equation's right side less the left, so a large positive one is a very unfavourable step. What isn't in square brackets is a gas. Each gas is the one written molecule, though some would condense or form dimers, as those of Al and Ga do strongly. Plane-wave PAW DFT, with no zero-point terms. Learned potentials proposed the structures, r²SCAN+rVV10 converged them, and any other method is a single point on those. RPBE has no dispersion term, so can put a state that dispersion binds, as it does a large adsorbed molecule, far too high. This sort missed our check against the temperatures at which chlorosilanes and TiCl₄ begin to etch fluoride powders, which tests only an order. Over 17 cases, the energy of an atom's whole removal from one flat face in r²SCAN+rVV10 put 28 of 38 like pairs (74%) in the measured order, where the mark was 75% and chance gives 50%. Those cases rest on seven slabs, and no other ligand or sort of surface was tested. With two or more ligands on the atom, one search alone can miss a far lower form. "], "members": [{"member": "1", "note": "[surface] + Hacac → [Pd with 1 acac] + HCl. acac is acetylacetonate. By a learned potential, the surface with 1 acac on its Pd atom and 1 Cl fewer is metastable by about 0.3 eV.", "r²SCAN+rVV10": 0.88, "HSE06-D3(BJ)": 1.05, "rev-vdW-DF2": 0.85, "RPBE": 0.74}, {"member": "2", "note": "[Pd with 1 acac] + Hacac → [Pd with 2 acac] + HCl. acac is acetylacetonate. By a learned potential, the surface with 2 acac on its Pd atom and 2 Cl fewer is metastable by about 0.3 eV.", "r²SCAN+rVV10": 0.35, "HSE06-D3(BJ)": 0.62, "rev-vdW-DF2": 0.41, "RPBE": 1.59}], "agreement": {"margin": 0.03, "all methods but RPBE": {"on_each_member's_sign": {"agree": 2, "disagree": 0}, "on_each_pair's_order": {"agree": 1, "disagree": 0}}, "all methods": {"on_each_member's_sign": {"agree": 2, "disagree": 0}, "on_each_pair's_order": {"agree": 0, "disagree": 1}}, "HSE06-D3(BJ) against r²SCAN+rVV10": {"on_each_member's_sign": {"agree": 2, "disagree": 0}, "on_each_pair's_order": {"agree": 1, "disagree": 0}, "mean_difference": 0.22, "mean_absolute_difference_as_percent_of_the_mean_size": 35.8, "mean_absolute_difference_in_changes_between_members_as_percent_of_their_mean_size": 18.9}, "rev-vdW-DF2 against r²SCAN+rVV10": {"on_each_member's_sign": {"agree": 2, "disagree": 0}, "on_each_pair's_order": {"agree": 1, "disagree": 0}, "mean_difference": 0.015, "mean_absolute_difference_as_percent_of_the_mean_size": 7.3, "mean_absolute_difference_in_changes_between_members_as_percent_of_their_mean_size": 17.0}, "RPBE against r²SCAN+rVV10": {"on_each_member's_sign": {"agree": 2, "disagree": 0}, "on_each_pair's_order": {"agree": 0, "disagree": 1}, "mean_difference": 0.55, "mean_absolute_difference_as_percent_of_the_mean_size": 112.2, "mean_absolute_difference_in_changes_between_members_as_percent_of_their_mean_size": 260.4}}}, {"quantity": "the energy for the atom to leave with its ligands, in eV", "methods_and_checks": ["A model of a step in thermal atomic layer etching. Materials and reagents are varied systematically, so this pair needn't be a known or workable etch. Each value is the energy of its equation's right side less the left, so a large positive one is a very unfavourable step. What isn't in square brackets is a gas. Each gas is the one written molecule, though some would condense or form dimers, as those of Al and Ga do strongly. Plane-wave PAW DFT, with no zero-point terms. Learned potentials proposed the structures, r²SCAN+rVV10 converged them, and any other method is a single point on those. RPBE has no dispersion term, so can put a state that dispersion binds, as it does a large adsorbed molecule, far too high. This sort missed our check against the temperatures at which chlorosilanes and TiCl₄ begin to etch fluoride powders, which tests only an order. Over 17 cases, the energy of an atom's whole removal from one flat face in r²SCAN+rVV10 put 28 of 38 like pairs (74%) in the measured order, where the mark was 75% and chance gives 50%. Those cases rest on seven slabs, and no other ligand or sort of surface was tested. With two or more ligands on the atom, one search alone can miss a far lower form. "], "members": [{"member": "1", "note": "[Pd with 1 acac] → [vacancy] + PdCl(acac). By a learned potential, the surface with 1 acac on its Pd atom and 1 Cl fewer is metastable by about 0.3 eV. In r²SCAN+rVV10 the vacancy can heal by 1.3 eV.", "r²SCAN+rVV10": 3.82, "HSE06-D3(BJ)": 4.07, "rev-vdW-DF2": 3.24, "RPBE": 1.28}, {"member": "2", "note": "[Pd with 2 acac] → [vacancy] + Pd(acac)₂. By a learned potential, the surface with 2 acac on its Pd atom and 2 Cl fewer is metastable by about 0.3 eV. In r²SCAN+rVV10 the vacancy can heal by 1.3 eV.", "r²SCAN+rVV10": 2.59, "HSE06-D3(BJ)": 2.72, "rev-vdW-DF2": 2.05, "RPBE": -0.8}], "agreement": {"margin": 0.03, "all methods but RPBE": {"on_each_member's_sign": {"agree": 2, "disagree": 0}, "on_each_pair's_order": {"agree": 1, "disagree": 0}}, "all methods": {"on_each_member's_sign": {"agree": 1, "disagree": 1}, "on_each_pair's_order": {"agree": 1, "disagree": 0}}, "HSE06-D3(BJ) against r²SCAN+rVV10": {"on_each_member's_sign": {"agree": 2, "disagree": 0}, "on_each_pair's_order": {"agree": 1, "disagree": 0}, "mean_difference": 0.19, "mean_absolute_difference_as_percent_of_the_mean_size": 5.9, "mean_absolute_difference_in_changes_between_members_as_percent_of_their_mean_size": 9.8}, "rev-vdW-DF2 against r²SCAN+rVV10": {"on_each_member's_sign": {"agree": 2, "disagree": 0}, "on_each_pair's_order": {"agree": 1, "disagree": 0}, "mean_difference": -0.56, "mean_absolute_difference_as_percent_of_the_mean_size": 17.5, "mean_absolute_difference_in_changes_between_members_as_percent_of_their_mean_size": 3.3}, "RPBE against r²SCAN+rVV10": {"on_each_member's_sign": {"agree": 1, "disagree": 1}, "on_each_pair's_order": {"agree": 1, "disagree": 0}, "mean_difference": -2.96, "mean_absolute_difference_as_percent_of_the_mean_size": 92.5, "mean_absolute_difference_in_changes_between_members_as_percent_of_their_mean_size": 69.1}}}, {"quantity": "the energy of the whole removal from this site, in eV", "methods_and_checks": ["A model of a step in thermal atomic layer etching. Materials and reagents are varied systematically, so this pair needn't be a known or workable etch. Each value is the energy of its equation's right side less the left, so a large positive one is a very unfavourable step. What isn't in square brackets is a gas. Each gas is the one written molecule, though some would condense or form dimers, as those of Al and Ga do strongly. Plane-wave PAW DFT, with no zero-point terms. Learned potentials proposed the structures, r²SCAN+rVV10 converged them, and any other method is a single point on those. RPBE has no dispersion term, so can put a state that dispersion binds, as it does a large adsorbed molecule, far too high. This sort missed our check against the temperatures at which chlorosilanes and TiCl₄ begin to etch fluoride powders, which tests only an order. Over 17 cases, the energy of an atom's whole removal from one flat face in r²SCAN+rVV10 put 28 of 38 like pairs (74%) in the measured order, where the mark was 75% and chance gives 50%. Those cases rest on seven slabs, and no other ligand or sort of surface was tested. With two or more ligands on the atom, one search alone can miss a far lower form. "], "members": [{"member": "1", "note": "[surface] + Hacac → [vacancy] + PdCl(acac) + HCl. In r²SCAN+rVV10 the vacancy can heal by 1.3 eV.", "r²SCAN+rVV10": 4.7, "HSE06-D3(BJ)": 5.12, "rev-vdW-DF2": 4.09, "RPBE": 2.03}, {"member": "2", "note": "[surface] + 2 Hacac → [vacancy] + Pd(acac)₂ + 2 HCl. In r²SCAN+rVV10 the vacancy can heal by 1.3 eV.", "r²SCAN+rVV10": 3.82, "HSE06-D3(BJ)": 4.39, "rev-vdW-DF2": 3.31, "RPBE": 1.53}], "agreement": {"margin": 0.03, "all methods but RPBE": {"on_each_member's_sign": {"agree": 2, "disagree": 0}, "on_each_pair's_order": {"agree": 1, "disagree": 0}}, "all methods": {"on_each_member's_sign": {"agree": 2, "disagree": 0}, "on_each_pair's_order": {"agree": 1, "disagree": 0}}, "HSE06-D3(BJ) against r²SCAN+rVV10": {"on_each_member's_sign": {"agree": 2, "disagree": 0}, "on_each_pair's_order": {"agree": 1, "disagree": 0}, "mean_difference": 0.495, "mean_absolute_difference_as_percent_of_the_mean_size": 11.6, "mean_absolute_difference_in_changes_between_members_as_percent_of_their_mean_size": 17.0}, "rev-vdW-DF2 against r²SCAN+rVV10": {"on_each_member's_sign": {"agree": 2, "disagree": 0}, "on_each_pair's_order": {"agree": 1, "disagree": 0}, "mean_difference": -0.56, "mean_absolute_difference_as_percent_of_the_mean_size": 13.1, "mean_absolute_difference_in_changes_between_members_as_percent_of_their_mean_size": 11.4}, "RPBE against r²SCAN+rVV10": {"on_each_member's_sign": {"agree": 2, "disagree": 0}, "on_each_pair's_order": {"agree": 1, "disagree": 0}, "mean_difference": -2.48, "mean_absolute_difference_as_percent_of_the_mean_size": 58.2, "mean_absolute_difference_in_changes_between_members_as_percent_of_their_mean_size": 43.2}}}, {"quantity": "the energy of the whole removal from the bulk crystal, in eV", "methods_and_checks": ["A model of a step in thermal atomic layer etching. Materials and reagents are varied systematically, so this pair needn't be a known or workable etch. Each value is the energy of its equation's right side less the left, so a large positive one is a very unfavourable step. What isn't in square brackets is a gas. Each gas is the one written molecule, though some would condense or form dimers, as those of Al and Ga do strongly. Plane-wave PAW DFT, with no zero-point terms. Learned potentials proposed the structures, r²SCAN+rVV10 converged them, and any other method is a single point on those. RPBE has no dispersion term, so can put a state that dispersion binds, as it does a large adsorbed molecule, far too high. This sort missed our check against the temperatures at which chlorosilanes and TiCl₄ begin to etch fluoride powders, which tests only an order. Over 17 cases, the energy of an atom's whole removal from one flat face in r²SCAN+rVV10 put 28 of 38 like pairs (74%) in the measured order, where the mark was 75% and chance gives 50%. Those cases rest on seven slabs, and no other ligand or sort of surface was tested. With two or more ligands on the atom, one search alone can miss a far lower form. "], "members": [{"member": "1", "note": "[Pd's share of the crystal] + Hacac → PdCl(acac) + HCl.", "r²SCAN+rVV10": 2.4, "HSE06-D3(BJ)": 2.57, "rev-vdW-DF2": 2.16, "RPBE": 1.13}, {"member": "2", "note": "[Pd's share of the crystal] + 2 Hacac → Pd(acac)₂ + 2 HCl.", "r²SCAN+rVV10": 1.53, "HSE06-D3(BJ)": 1.85, "rev-vdW-DF2": 1.38, "RPBE": 0.63}], "agreement": {"margin": 0.03, "all methods but RPBE": {"on_each_member's_sign": {"agree": 2, "disagree": 0}, "on_each_pair's_order": {"agree": 1, "disagree": 0}}, "all methods": {"on_each_member's_sign": {"agree": 2, "disagree": 0}, "on_each_pair's_order": {"agree": 1, "disagree": 0}}, "HSE06-D3(BJ) against r²SCAN+rVV10": {"on_each_member's_sign": {"agree": 2, "disagree": 0}, "on_each_pair's_order": {"agree": 1, "disagree": 0}, "mean_difference": 0.245, "mean_absolute_difference_as_percent_of_the_mean_size": 12.5, "mean_absolute_difference_in_changes_between_members_as_percent_of_their_mean_size": 17.2}, "rev-vdW-DF2 against r²SCAN+rVV10": {"on_each_member's_sign": {"agree": 2, "disagree": 0}, "on_each_pair's_order": {"agree": 1, "disagree": 0}, "mean_difference": -0.195, "mean_absolute_difference_as_percent_of_the_mean_size": 9.9, "mean_absolute_difference_in_changes_between_members_as_percent_of_their_mean_size": 10.3}, "RPBE against r²SCAN+rVV10": {"on_each_member's_sign": {"agree": 2, "disagree": 0}, "on_each_pair's_order": {"agree": 1, "disagree": 0}, "mean_difference": -1.08, "mean_absolute_difference_as_percent_of_the_mean_size": 55.2, "mean_absolute_difference_in_changes_between_members_as_percent_of_their_mean_size": 42.5}}}]}